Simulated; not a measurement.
{"formula": "La6FeIn2", "space_group": "I4/mmm", "property": "magnetic ground state among collinear orders", "method": {"name": "r²SCAN", "program": "dft", "known_error": "On metals of V to Ni other than oxides and halides in our tests, it told rightly whether a magnet has a net moment or is an antiferromagnet in 82 of 96, made strong magnets' net moments 14% too large on average, and gave moments to 13 of 22 that have no magnetic order. Its competing phases and elements may have used any of our builds. Put on one zero, their energies agreed within 0.13 meV per atom in nine of ten, but about one magnetic run in fifty ended in another state."}, "notes": ["r²SCAN puts the magnetic metals Cr, Fe and Co too low in energy beside many of their compounds, so one that has been made can seem unstable, most of all where that element is among its competing phases."], "structure": {"cell": {"a": 7.333, "c": 10.588}, "sites": [["La", "4e", 0, 0, 0.2674], ["La", "8h", 0.2418, 0.2418, 0], ["Fe", "2a", 0, 0, 0], ["In", "4d", 0, 0.5, 0.25]], "relaxed_in": "r²SCAN", "starting_structure": "a calculated one from the Alexandria database"}, "values": {"magnetic_order": "none", "kind_of_order_is_decided_in_this_method": true, "net_moment_μB_per_formula_unit": 0.0}, "ground_state": {"method": "r²SCAN", "program": "dft", "energy_above_hull_meV_per_atom": 54}, "notes_on_the_results": {"notes": ["The crystal's relaxation began in space group C2/m with 9 atoms in the primitive cell, and ended within 0.03 Å of the higher symmetry of space group I4/mmm.", "No lower state came from starting with parallel or opposed spins."]}}